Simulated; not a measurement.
{"formula": "Cu2CoCl4", "space_group": "I-42m", "property": "electric field gradients and quadrupole couplings", "method": {"name": "r²SCAN+U (U = 2.3 eV on Co)", "program": "dft", "known_error": "In our tests on 74 crystals, none a known magnet or with a U, 83 quadrupole couplings lay typically 10% from the measured ones, but small ones can be far off, and in four salts with nearly degenerate d orbitals Fe's Mössbauer splittings were mostly 1.6 to 3 times too large."}, "notes": ["The gradients are for atoms at rest. Vzz is the tensor's principal value of largest size. A coupling is the size of eQVzz/h, for the isotope's tabulated quadrupole moment Q (Stone, IAEA, INDC(NDS)-0833, 2021).", "The gradients are those of the magnetic state, whose order, uneven filling of the orbitals or slight distortion can give a site a gradient or an asymmetry that the structure's symmetry forbids. Where it makes a site's atoms differ, the largest is given. An NQR line leaves out the hyperfine field of that order, which would split it.", "The remaining notes are on the crystal's structure and ground state.", "r²SCAN binds monovalent Cu in halides too weakly against divalent Cu and the metal, by 0.3 to 0.5 eV for each Cu atom in our tests against measurement. So it makes the real CuCl, CuBr and CuI unstable, and halides with less Cu too stable.", "In our tests on five chlorides and bromides, the gap in r²SCAN with a U was up to 1.5 eV too narrow.", "r²SCAN+U can choose the wrong magnetic order, or give one to a crystal that really has none."], "caution": "The crystal's structure or ground state is in some doubt; see the notes after the results.", "structure": {"cell": {"a": 5.371, "c": 10.448}, "sites": [["Cu", "4d", 0, 0.5, 0.25], ["Co", "2a", 0, 0, 0], ["Cl", "8i", 0.2484, 0.2484, 0.1239]], "relaxed_in": "r²SCAN+U (U = 2.3 eV on Co)", "starting_structure": "a calculated one, made by putting other elements into a structure from the Materials Project or the Crystallography Open Database and relaxing it with the learned potential PET-OMat"}, "values": {"sites": {"Cu": {"Vzz_1e21_V_per_m2": -0.054, "asymmetry": 0.43, "Vzz_axis": "at 52° to its shortest bond (to Cl)", "isotope": "63Cu", "quadrupole_coupling_size_MHz": 0.286, "highest_NQR_line_MHz": 0.147}, "Co": {"Vzz_1e21_V_per_m2": 0.18, "asymmetry": 0.07, "isotope": "59Co", "quadrupole_coupling_size_MHz": 1.83, "highest_NQR_line_MHz": 0.391}, "Cl": {"Vzz_1e21_V_per_m2": -8.42, "asymmetry": 0.34, "isotope": "35Cl", "quadrupole_coupling_size_MHz": 16.6, "highest_NQR_line_MHz": 8.48}}}, "ground_state": {"method": "r²SCAN+U", "program": "dft", "energy_above_hull_meV_per_atom": 33, "magnetic_order": "antiferromagnetic"}, "notes_on_the_results": {"notes": ["By Löwdin's projections, Cu's d orbitals hold 9.88 electrons, and dxy + dx²−y² − (dxz + dyz)/2 − dz² is −0.01, with z along the axis of Vzz. These counts move charge from anions to cations, so they compare only between sites with like neighbours, and to about 0.03 electron. A positive imbalance makes Vzz more positive, but uneven p orbitals, which aren't counted, often outweigh it.", "The remaining notes are on the crystal's structure and ground state.", "The electrons with a U may settle in several states, and this is the lowest that a search found in this cell."]}, "run_times": {"this_property": ["r²SCAN+U single point with electric field gradients (14 atoms, 128 k-points, spin-polarised): 61 s on 16 vCPUs (Intel Xeon).", "r²SCAN+U single point (14 atoms, 128 k-points, spin-polarised): 62 s on 16 vCPUs (Intel Xeon).", "Together these used 33 vCPU-minutes."]}}